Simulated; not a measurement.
{"material": "amorphous Si₀.₇Mg₀.₃O₁.₇ on monolayer MoS₂", "family": "amorphous insulators on monolayer channels", "design": {"channel": "MoS2", "host": "Si", "guest": "Mg", "share": 0.3, "nitrogen": 0}, "what": "one cell of amorphous Si₀.₇Mg₀.₃O₁.₇", "formula": "Mg13O75Si31", "method": "Quenched from the melt with the learned potential PET-MAD, which also gave the vibrations, and relaxed with its cell in r²SCAN (our DFT code). The gap with vibrations is from one snapshot, so its difference from the gap at rest is noisy. A gap is at Γ. It passes over one filled level for every 20 anions, and up to as many empty ones that are spread over fewer than ten atoms. The optical permittivity is from r²SCAN in VASP.", "check_against_measurements": {"summary": "This method failed its check, against 20 barriers for holes by photoemission on MoS₂ and WS₂ of one or more layers. A change of insulator was 1.31 eV off (root mean square), where 0.5 was allowed and predicting no change gives 1.28. The values were 1.0 eV off, and the worst, one each of TiO₂ and ZnO, 2.5 eV. Three changes of channel on silica were 0.95 eV off, against 0.57. Six conduction edges by internal photoemission were from 0.4 eV too low to 1.4 eV too high. These figures are from before hydrogen was tethered to the anions in the melt. The channel's gap, which the barrier for electrons subtracts, is unchecked, as are the density, the permittivity and the bonds.", "properties": {}}, "caveats": ["By our own rule, a cell is partly crystallised if its cations' strongest Bragg peak is over half a perfect crystal's. Glassy ones have 0.15 to 0.4 of it, and some lie between.", "The hybrid's gaps of these glasses can miss those of real films by about 2 eV either way. Silica's is 9.9 eV against a measured 8.9 (Afanas'ev and Stesmans, 2000)."], "quench_ps": 14.1, "partly_crystallised": false, "density_g_cm3": 2.362, "optical_permittivity_zz": 2.228, "gap_ev": {"r2scan": 4.793, "hse06": 5.897, "dielectric_dependent_pbe0": 8.664, "dielectric_dependent_pbe0_with_vibrations": 8.506}, "cations": {"Mg": {"anions_around": 4.385, "median_bond_angstrom": 2.02}, "Si": {"anions_around": 4.0, "median_bond_angstrom": 1.628}}, "largest_force_left_ev_angstrom": 0.051, "structure_from_learned_potential": {"lattice_angstrom": [[11.931, 0.0, 0.0], [0.0, 11.931, 0.0], [0.0, 0.0, 11.931]], "sites_fractional": [["Mg", 0.5837, 0.0792, 0.5833], ["O", 0.3438, 0.6796, 0.0627], ["Mg", 0.479, 0.8724, 0.3805], ["O", 0.1894, 0.3588, 0.7496], ["O", 0.588, 0.0088, 0.4264], ["O", 0.25, 0.9126, 0.7725], ["O", 0.9572, 0.412, 0.1856], ["Si", 0.6591, 0.3018, 0.0959], ["O", 0.3031, 0.1595, 0.4911], ["Mg", 0.4502, 0.6656, 0.8943], ["O", 0.0525, 0.5354, 0.7464], ["O", 0.8921, 0.4804, 0.4739], ["O", 0.4012, 0.2249, 0.1804], ["O", 0.1404, 0.6328, 0.0014], ["Si", 0.2744, 0.931, 0.2543], ["O", 0.6457, 0.9739, 0.9509], ["O", 0.4866, 0.2098, 0.6159], ["O", 0.2019, 0.8511, 0.0146], ["O", 0.8441, 0.1194, 0.7918], ["O", 0.8038, 0.0819, 0.4317], ["O", 0.7858, 0.5156, 0.276], ["O", 0.7601, 0.9286, 0.2894], ["O", 0.7573, 0.5346, 0.6899], ["O", 0.5261, 0.7804, 0.5405], ["O", 0.9266, 0.2723, 0.4349], ["Mg", 0.455, 0.7713, 0.1415], ["Si", 0.0675, 0.3817, 0.1109], ["O", 0.761, 0.3891, 0.0917], ["Mg", 0.5432, 0.3612, 0.5129], ["Si", 0.7857, 0.6369, 0.6056], ["Si", 0.9347, 0.0419, 0.7147], ["O", 0.2502, 0.3113, 0.3437], ["Si", 0.0968, 0.9075, 0.0868], ["O", 0.3232, 0.0242, 0.1657], ["O", 0.6079, 0.9447, 0.6662], ["O", 0.6227, 0.4653, 0.8603], ["Si", 0.3387, 0.2749, 0.4379], ["Si", 0.2437, 0.7819, 0.7423], ["O", 0.5533, 0.3392, 0.0188], ["O", 0.0933, 0.039, 0.0479], ["O", 0.7223, 0.8254, 0.0986], ["Si", 0.6444, 0.8418, 0.593], ["Mg", 0.7714, 0.2407, 0.4648], ["O", 0.1476, 0.9049, 0.2168], ["Si", 0.4468, 0.6957, 0.6215], ["O", 0.1878, 0.9903, 0.581], ["O", 0.7359, 0.6107, 0.4812], ["O", 0.5739, 0.8029, 0.2602], ["Si", 0.7504, 0.2014, 0.7404], ["O", 0.1179, 0.7427, 0.7074], ["Mg", 0.8636, 0.7487, 0.0318], ["O", 0.4226, 0.5879, 0.536], ["O", 0.4747, 0.1001, 0.0152], ["O", 0.2927, 0.9738, 0.3849], ["Mg", 0.2656, 0.2502, 0.8471], ["Si", 0.1837, 0.016, 0.7156], ["Si", 0.3137, 0.5126, 0.5104], ["Si", 0.1272, 0.1643, 0.0155], ["Si", 0.5281, 0.2669, 0.7283], ["Si", 0.7224, 0.9773, 0.4109], ["O", 0.106, 0.0928, 0.4009], ["O", 0.05, 0.3756, 0.5914], ["Si", 0.4718, 0.3231, 0.2403], ["Si", 0.0098, 0.6642, 0.7292], ["Mg", 0.3283, 0.516, 0.0969], ["O", 0.9766, 0.137, 0.6255], ["O", 0.0768, 0.4335, 0.3798], ["O", 0.597, 0.9955, 0.1601], ["O", 0.4231, 0.4425, 0.2099], ["O", 0.7846, 0.3338, 0.7653], ["O", 0.0574, 0.0134, 0.7722], ["O", 0.3247, 0.7548, 0.6369], ["O", 0.3628, 0.83, 0.2602], ["O", 0.4984, 0.6621, 0.7378], ["O", 0.7316, 0.8673, 0.4918], ["O", 0.2345, 0.1378, 0.7347], ["O", 0.917, 0.6718, 0.6263], ["O", 0.6913, 0.3908, 0.4427], ["O", 0.4209, 0.5048, 0.9508], ["Si", 0.1947, 0.4319, 0.3175], ["O", 0.5346, 0.7782, 0.9901], ["Si", 0.6945, 0.4345, 0.7493], ["Si", 0.8442, 0.4814, 0.1539], ["Si", 0.5088, 0.4117, 0.9157], ["O", 0.9825, 0.8448, 0.0708], ["O", 0.4441, 0.3196, 0.8259], ["Si", 0.7725, 0.4969, 0.4104], ["Si", 0.6032, 0.0645, 0.0425], ["O", 0.716, 0.7426, 0.6593], ["O", 0.0945, 0.2481, 0.1189], ["O", 0.8727, 0.5844, 0.0703], ["O", 0.1789, 0.4468, 0.182], ["O", 0.4644, 0.2865, 0.3783], ["O", 0.2705, 0.527, 0.3819], ["O", 0.2716, 0.1741, 0.0067], ["O", 0.6059, 0.3025, 0.2214], ["O", 0.8761, 0.9286, 0.6835], ["Mg", 0.9648, 0.1149, 0.4625], ["Si", 0.665, 0.8851, 0.2067], ["O", 0.9441, 0.6935, 0.843], ["O", 0.6849, 0.1735, 0.0564], ["Si", 0.1317, 0.4503, 0.6748], ["O", 0.748, 0.7797, 0.9025], ["Si", 0.6545, 0.8388, 0.9748], ["O", 0.0984, 0.211, 0.8953], ["Si", 0.988, 0.3851, 0.4684], ["Mg", 0.0052, 0.567, 0.9514], ["Si", 0.2141, 0.0553, 0.4642], ["Mg", 0.8302, 0.8079, 0.7723], ["O", 0.2137, 0.5294, 0.5991], ["O", 0.6225, 0.1961, 0.7978], ["O", 0.3597, 0.3818, 0.5259], ["O", 0.0596, 0.4233, 0.9877], ["Mg", 0.0809, 0.2239, 0.7313], ["O", 0.718, 0.1857, 0.6094], ["O", 0.2893, 0.7194, 0.8573], ["Si", 0.2345, 0.7224, 0.9901], ["Si", 0.3676, 0.1281, 0.0941], ["O", 0.59, 0.3829, 0.6723]]}, "structure_after_r2scan": {"lattice_angstrom": [[11.919, -0.224, -0.21], [-0.224, 11.947, 0.283], [-0.21, 0.283, 11.799]], "sites_fractional": [["Mg", 0.5821, 0.074, 0.5902], ["O", 0.3521, 0.6813, 0.0616], ["Mg", 0.4892, 0.8651, 0.3869], ["O", 0.1999, 0.37, 0.7541], ["O", 0.5877, 0.0095, 0.43], ["O", 0.2585, 0.9217, 0.7646], ["O", 0.9515, 0.3985, 0.189], ["Si", 0.6513, 0.302, 0.101], ["O", 0.2992, 0.1568, 0.4885], ["Mg", 0.4542, 0.6693, 0.8974], ["O", 0.0605, 0.5405, 0.7325], ["O", 0.8968, 0.4824, 0.4804], ["O", 0.4004, 0.2119, 0.1858], ["O", 0.1575, 0.6171, 0.9985], ["Si", 0.2747, 0.9236, 0.2575], ["O", 0.646, 0.983, 0.952], ["O", 0.4875, 0.2048, 0.6183], ["O", 0.2005, 0.8451, 0.0085], ["O", 0.8482, 0.1163, 0.7995], ["O", 0.8036, 0.0899, 0.4383], ["O", 0.7902, 0.5123, 0.2784], ["O", 0.7572, 0.9444, 0.2926], ["O", 0.7667, 0.5314, 0.6918], ["O", 0.5316, 0.7821, 0.542], ["O", 0.9297, 0.2788, 0.4331], ["Mg", 0.4569, 0.7739, 0.1488], ["Si", 0.0548, 0.3744, 0.1063], ["O", 0.7537, 0.3921, 0.093], ["Mg", 0.5468, 0.3514, 0.5127], ["Si", 0.7891, 0.6378, 0.6041], ["Si", 0.933, 0.0421, 0.7205], ["O", 0.2381, 0.3141, 0.3455], ["Si", 0.1001, 0.899, 0.0812], ["O", 0.3208, 0.0134, 0.1593], ["O", 0.614, 0.937, 0.6745], ["O", 0.6259, 0.4629, 0.8598], ["Si", 0.3325, 0.2775, 0.4381], ["Si", 0.2502, 0.7917, 0.7354], ["O", 0.545, 0.3365, 0.0193], ["O", 0.0949, 0.0329, 0.0454], ["O", 0.7254, 0.8343, 0.1073], ["Si", 0.6515, 0.8407, 0.6], ["Mg", 0.7773, 0.2434, 0.4756], ["O", 0.1497, 0.8872, 0.2137], ["Si", 0.4474, 0.6982, 0.6226], ["O", 0.1719, 0.9928, 0.5766], ["O", 0.7379, 0.6088, 0.4786], ["O", 0.5801, 0.7965, 0.2699], ["Si", 0.7517, 0.198, 0.7509], ["O", 0.1225, 0.7521, 0.7004], ["Mg", 0.8532, 0.7473, 0.0529], ["O", 0.4232, 0.5955, 0.5344], ["O", 0.4686, 0.1015, 0.0106], ["O", 0.2811, 0.9727, 0.3844], ["Mg", 0.2692, 0.2493, 0.8428], ["Si", 0.1784, 0.0198, 0.7114], ["Si", 0.318, 0.5144, 0.5023], ["Si", 0.1229, 0.1624, 0.011], ["Si", 0.5303, 0.2616, 0.7317], ["Si", 0.7217, 0.985, 0.4155], ["O", 0.0991, 0.0957, 0.3879], ["O", 0.0577, 0.3734, 0.5927], ["Si", 0.4648, 0.3203, 0.2371], ["Si", 0.0157, 0.6668, 0.7199], ["Mg", 0.3153, 0.5146, 0.0806], ["O", 0.9741, 0.139, 0.6271], ["O", 0.0783, 0.4487, 0.3791], ["O", 0.5843, 0.9853, 0.1571], ["O", 0.4115, 0.4343, 0.1949], ["O", 0.7866, 0.3303, 0.7763], ["O", 0.0575, 0.0049, 0.7744], ["O", 0.3307, 0.7637, 0.6336], ["O", 0.3672, 0.8289, 0.2709], ["O", 0.4996, 0.6624, 0.7418], ["O", 0.7345, 0.8716, 0.4963], ["O", 0.2273, 0.1445, 0.7266], ["O", 0.9209, 0.6777, 0.6154], ["O", 0.6943, 0.388, 0.4483], ["O", 0.42, 0.5034, 0.9403], ["Si", 0.1908, 0.4364, 0.3117], ["O", 0.5392, 0.782, 0.9936], ["Si", 0.6994, 0.4309, 0.7536], ["Si", 0.8439, 0.4762, 0.1585], ["Si", 0.5067, 0.4123, 0.9106], ["O", 0.9858, 0.8324, 0.0625], ["O", 0.4456, 0.3159, 0.8217], ["Si", 0.7755, 0.4964, 0.4146], ["Si", 0.5966, 0.0656, 0.0419], ["O", 0.7214, 0.7362, 0.6626], ["O", 0.087, 0.2427, 0.1112], ["O", 0.8756, 0.5857, 0.0785], ["O", 0.1684, 0.4435, 0.1742], ["O", 0.4567, 0.2904, 0.3785], ["O", 0.2785, 0.5288, 0.3688], ["O", 0.2679, 0.1769, 0.0062], ["O", 0.5999, 0.3045, 0.2263], ["O", 0.8677, 0.9307, 0.6896], ["Mg", 0.9665, 0.1207, 0.4606], ["Si", 0.6646, 0.8868, 0.2126], ["O", 0.9511, 0.6879, 0.8341], ["O", 0.6779, 0.175, 0.0675], ["Si", 0.14, 0.4573, 0.6716], ["O", 0.7519, 0.7883, 0.9126], ["Si", 0.6582, 0.8477, 0.9779], ["O", 0.0947, 0.2107, 0.8872], ["Si", 0.9918, 0.3917, 0.4678], ["Mg", 0.0032, 0.5779, 0.9605], ["Si", 0.2058, 0.055, 0.4563], ["Mg", 0.8375, 0.8022, 0.7819], ["O", 0.2177, 0.5336, 0.5858], ["O", 0.6233, 0.1897, 0.8066], ["O", 0.3594, 0.3831, 0.5247], ["O", 0.0316, 0.4237, 0.9836], ["Mg", 0.0807, 0.2349, 0.7212], ["O", 0.7168, 0.185, 0.6181], ["O", 0.2946, 0.727, 0.8544], ["Si", 0.2413, 0.7216, 0.9858], ["Si", 0.3653, 0.124, 0.0923], ["O", 0.5946, 0.3785, 0.673]]}, "run_times": ["r²SCAN and HSE06 on the channel in our DFT code, 2 runs (3 to 12 atoms): 8 to 30 s each on 16 vCPUs (AMD EPYC, Intel Xeon).", "melt, quench and vibrations of the glass with PET-MAD, 6 runs (119 atoms): 2,478 to 2,575 s each on 4 vCPUs (AMD EPYC).", "r²SCAN relaxation of the glass in our DFT code, 6 runs (119 atoms): 84 to 289 s each on 16 vCPUs (AMD EPYC).", "levels of the glass in our DFT code, once with HSE06 and twice with dielectric-dependent PBE0, 6 runs (119 atoms): 257 to 471 s each on 16 vCPUs (AMD EPYC, Intel Xeon).", "melt and quench of the film with PET-MAD, 16 runs (147 atoms): 1,114 to 2,959 s each on 4 vCPUs (AMD EPYC, Intel Xeon).", "relaxation of the sheet on the film with PET-MAD and D3, 16 runs (183 atoms): 528 to 905 s each on 4 vCPUs (AMD EPYC).", "r²SCAN+rVV10 relaxation of the stack in our DFT code, 16 runs (183 atoms): 61 to 139 s each on 16 vCPUs (AMD EPYC)."]}